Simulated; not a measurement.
{"formula": "In2Ge2O7", "space_group": "C2/m", "property": "band gap under pressure", "method": {"name": "r²SCAN, from cells of slightly less and more volume with the shape and atoms relaxed, at 0 K", "program": "dft", "known_error": "In our tests of r²SCAN on nine mostly stiff crystals without moments, the gap's dE/d ln V was on average 1.0 eV from the measured one and its dE/dP 7 meV per GPa, though a soft crystal's error per GPa can be many times that."}, "notes": ["The remaining notes are on the crystal's structure and ground state.", "The gap in r²SCAN is typically 20 to 30% too narrow, by our tests."], "structure": {"cell": {"a": 6.7, "b": 8.825, "c": 4.944, "beta": 102.47}, "sites": [["In", "4g", 0, 0.3072, 0], ["Ge", "4i", 0.2338, 0, 0.407], ["O", "2c", 0, 0, 0.5], ["O", "4i", 0.4087, 0, 0.7269], ["O", "8j", 0.2399, 0.1654, 0.2116]], "relaxed_in": "r²SCAN", "starting_structure": "a measured one from the Crystallography Open Database"}, "values": {"gap_slope_with_pressure_meV_per_GPa": 55.6, "gap_slope_with_log_volume_eV": -8.15, "least_direct_gap_slope_with_log_volume_eV": -8.15, "hydrostatic_bulk_modulus_GPa": 147}, "ground_state": {"method": "r²SCAN", "program": "dft", "energy_above_hull_meV_per_atom": 0, "band_gap_eV": 2.75, "magnetic_order": "none"}, "notes_on_the_results": {"notes": ["With 2% less and more volume (steps of 0.02 in ln V), and the shape and atoms relaxed, the pressure changes by +3.01 and −2.86 GPa, which is a bulk modulus of 147 GPa. Each 1% of volume changes a by 0.25%, b by 0.49% and c by 0.31%, and the angles too.", "The r²SCAN gap changes by +159 meV when squeezed and by −167 meV when stretched, so dE/d ln V is −8.15 eV and dE/dP is 55.6 meV per GPa.", "The gap stays direct, so the least direct gap has nearly the same slope."]}, "run_times": {"this_property": ["r²SCAN relaxation in a fixed cell, 7 runs (11 atoms, 288 k-points): from 11 s (3 steps) to 57 s (6 steps) on 16 vCPUs (AMD EPYC), summing to 3.1 min.", "r²SCAN single point with band energies, 3 runs (11 atoms, 75 k-points, bands at 67 k-points): 13 to 15 s each on 4 vCPUs (AMD EPYC), summing to 42 s.", "Together these used 53 vCPU-minutes."]}}